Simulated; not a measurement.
{"formula": "K2Sn5Cl12", "space_group": "C2/m", "property": "Bader charges", "method": {"name": "r²SCAN+rVV10, with Bader's analysis of the density", "program": "our DFT code", "known_error": "In our tests on over 100 crystals, our DFT code's and VASP's mean charges of an element differed by 0.01 e in the median, and by about 0.3 e at most, in perchlorates, where our DFT code's match a calculation with all the electrons."}, "notes": ["Sites are numbered by element in the order of the structure's list, and are given only where an element's atoms differ by 0.05 e or more.", "A Bader charge is not an oxidation state: in a salt it's usually smaller, and in an alloy it also counts how the atoms share the space.", "Our own script averages the atoms' charges, and gives any maximum of the density on a bond between two like atoms of a non-metal or metalloid to those atoms.", "The values leave out spin–orbit coupling.", "The remaining notes are on the crystal's structure and ground state.", "The gap of a halide in r²SCAN+rVV10 is typically 25 to 35% too narrow, by our tests."], "caution": "The crystal's structure or ground state is in some doubt; see the notes after the results.", "values": {"mean_charges_e": {"K": 0.85, "Sn": 1.32, "Cl": -0.69}, "charges_of_unlike_sites_e": {"Sn1": 1.37, "Sn2": 1.3, "Sn3": 1.33, "Cl1": -0.7, "Cl2": -0.7, "Cl3": -0.72, "Cl4": -0.66}, "mean_basin_volumes_Å3": {"K": 19.7, "Sn": 25.5, "Cl": 31.5}}, "structure": {"cell": {"a": 15.578, "b": 9.256, "c": 8.127, "beta": 110.54}, "sites": [["K", "4g", 0, 0.2358, 0], ["Sn", "2c", 0, 0, 0.5], ["Sn", "4i", 0.2715, 0, 0.0791], ["Sn", "4i", 0.3356, 0, 0.5943], ["Cl", "4i", 0.1006, 0, 0.8766], ["Cl", "4i", 0.4928, 0, 0.2277], ["Cl", "8j", 0.119, 0.2044, 0.4431], ["Cl", "8j", 0.2007, 0.3228, 0.1373]], "relaxed_in": "r²SCAN+rVV10", "starting_structure": "a calculated one from the Alexandria database"}, "ground_state": {"method": "r²SCAN+rVV10", "program": "our DFT code", "energy_above_hull_meV_per_atom": 69, "magnetic_order": "none"}, "notes_on_the_results": {"notes": ["The remaining notes are on the crystal's structure and ground state.", "The crystal's relaxation moved far from the starting structure.", "Learned potentials relaxed some other structures of this formula and put them higher, and DFT didn't calculate them, so one may still be lower."]}, "run_times": {"this_property": ["Our DFT code, r²SCAN+rVV10 single point with Bader charges (19 atoms, 64 k-points): 22 s on 16 vCPUs (Intel Xeon)."]}}